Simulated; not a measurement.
{"formula": "La4CuGe3", "space_group": "Pmm2", "property": "relaxed structure and formation energy", "method": {"name": "r²SCAN", "program": "dft", "known_error": "On alloys and other crystals with few anions or none in our tests, it missed measured formation enthalpies by 0.05 eV per atom and volumes by 1.5% on average. Its competing phases and elements may have used any of our builds. Put on one zero, their energies agreed within 0.13 meV per atom in nine of ten, but about one magnetic run in fifty ended in another state."}, "notes": ["A learned potential took the relaxation's first steps, and DFT finished it. No distortion of lower symmetry was looked for, except any that an order of spins or orbitals brings, so the crystal may be unstable against one.", "The hull is built from a list of measured and predicted phases of these elements, in the same method. Most of those were relaxed by a learned potential and then loosely by DFT, which in a few left the potential's cell as it was.", "In our tests the cohesive energies of 22 transition metals missed by 0.4 eV per atom on average, and a compound carries its elements' errors in proportion.", "The states at the Fermi level are averaged over about 0.1 eV.", "A label such as La1 counts that element's sites, in the structure's order.", "The formation energy is relative to double hcp La, fcc Cu and diamond Ge.", "Our list of phases has no other structure of this formula, so none was compared.", "r²SCAN can give a metal moments that are too large, or that the real one lacks, and can choose the wrong order."], "caution": "Some of these results are doubtful; see the notes after them.", "structure": {"cell": {"a": 4.2, "b": 4.465, "c": 11.462}, "sites": [["La", "1a", 0, 0, 0], ["La", "1b", 0, 0.5, 0.4975], ["La", "1c", 0.5, 0, 0.7168], ["La", "1d", 0.5, 0.5, 0.2191], ["Cu", "1a", 0, 0, 0.3037], ["Ge", "1b", 0, 0.5, 0.7839], ["Ge", "1c", 0.5, 0, 0.4283], ["Ge", "1d", 0.5, 0.5, 0.9318]], "relaxed_in": "r²SCAN", "before_relaxation": {"source": "a calculated one from the Alexandria database", "space_group": "Pmm2", "cell": {"a": 4.228, "b": 4.463, "c": 11.406}, "sites": [["La", "1a", 0, 0, 0], ["La", "1b", 0, 0.5, 0.4967], ["La", "1c", 0.5, 0, 0.7201], ["La", "1d", 0.5, 0.5, 0.2229], ["Cu", "1a", 0, 0, 0.2984], ["Ge", "1b", 0, 0.5, 0.782], ["Ge", "1c", 0.5, 0, 0.4314], ["Ge", "1d", 0.5, 0.5, 0.9377]]}}, "values": {"formation_energy_eV_per_atom": -0.743, "energy_above_hull_meV_per_atom": 121, "cohesive_energy_eV_per_atom": 4.65, "band_gap_eV": 0.0, "states_at_fermi_level_per_eV_per_atom": 0.53, "unenhanced_sommerfeld_coefficient_mJ_per_K2_per_mol_of_atoms": 1.26, "density_g_per_cm3": 6.47, "volume_Å3_per_atom": 26.86, "magnetic_order": "ferrimagnetic", "kind_of_order_is_decided_in_this_method": false, "net_moment_μB_per_formula_unit": 0.07, "dimensions_of_bonding": 3, "is_polar": true, "nearest_neighbours_Å": {"Cu–Ge": 2.54, "Ge–Ge": 2.7, "La–Cu": 3.15, "La–Ge": 3.16}, "neighbours": {"La1": "6 Ge (4 at 3.16 and 2 at 3.33 Å), 1 Cu at 3.48 Å and 6 La (2 at 3.87 and 4 at 3.96 Å)", "La2": "2 Cu at 3.15 Å, 5 Ge (4 at 3.17 and 1 at 3.28 Å) and 6 La (2 at 3.82 and 4 at 3.96 Å)", "La3": "7 Ge (4 at 3.16, 1 at 3.31 and 2 at 3.33 Å) and 6 La (2 at 3.87 and 4 at 3.96 Å)", "La4": "4 Cu at 3.21 Å, 3 Ge (2 at 3.28 and 1 at 3.29 Å) and 6 La (2 at 3.82 and 4 at 3.96 Å)", "Cu": "2 Ge at 2.54 Å (112° apart) and 7 La (2 at 3.15, 4 at 3.21 and 1 at 3.48 Å)", "Ge1 and Ge3": "2 Ge at 2.70 Å (102° apart) and 7 La at 3.16 to 3.33 Å", "Ge2": "2 Cu at 2.54 Å (112° apart) and 7 La (4 at 3.17, 2 at 3.28 and 1 at 3.31 Å)"}, "lowest_mixture_of_other_formulas": [{"formula": "La4Ge3", "space_group": "I-43d", "share_of_atoms": 0.7, "formation_energy_eV_per_atom": -0.974, "structure_is_by_analogy": true}, {"formula": "LaCuGe", "space_group": "P6_3/mmc", "share_of_atoms": 0.225, "formation_energy_eV_per_atom": -0.743, "structure_is_by_analogy": true}, {"formula": "LaCu2", "space_group": "P6/mmm", "share_of_atoms": 0.075, "formation_energy_eV_per_atom": -0.195, "structure_is_from": "the Materials Project"}], "energy_above_that_mixture_meV_per_atom": 121}, "notes_on_the_results": {"notes": ["Another order lies about as low in the rougher runs, and the net moment is small, so the kind of order isn't decided."]}, "run_times": {"relaxation_and_ground_state": ["The learned potential PET-MAD, first guess at the structure, which DFT may not use (8 atoms): 12 s on 4 vCPUs (AMD EPYC).", "r²SCAN single point, 5 runs (8 atoms): from 18 s (168 k-points, light settings) to 49 s (168 k-points, spin-polarised, light settings) on 4 vCPUs (AMD EPYC), summing to 3.1 min.", "r²SCAN single point, 11 runs (spin-polarised): from 28 s to 1.8 min (both of those: 16 atoms, 72 k-points, light settings) on 16 vCPUs (AMD EPYC), summing to 10 min.", "r²SCAN relaxation, 2 runs (spin-polarised): 67 s (8 atoms, 196 k-points, 8 steps) and 1.9 min (16 atoms, 252 k-points, 6 steps) on 16 vCPUs (AMD EPYC).", "r²SCAN single point with band energies (8 atoms, 504 k-points, bands at 207 k-points, spin-polarised): 73 s on 16 vCPUs (AMD EPYC).", "Together these used 4.1 vCPU-hours."]}}